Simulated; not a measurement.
{"material": "amorphous In₄₈Sn₂₅Ga₁₈Al₉ oxide", "nominal_atomic_percent": {"Al": 3.43, "Ga": 6.86, "In": 18.29, "O": 61.9, "Sn": 9.52}, "how_its_cells_were_made": "The learned potential PET-MAD-S 1.6 cooled 6 melts of about 100 atoms (starting temperature 3700 to 4100 K) at 81 to 89 K/ps, with its pressure corrected to DFT's, to 45% of their starting temperature, and then to 300 K in a few ps. VASP, in r²SCAN+rVV10 without spin, then relaxed each glass's atoms and volume at 0 K. Springs kept the hot anions from pairing. So fast a quench leaves more disorder than a real glass has, and the composition may really crystallise or unmix.", "cell": "Number 4 of 6. One cell's values scatter about the glass's.", "atoms_in_the_cell": {"Al": 4, "Ga": 7, "In": 19, "O": 63, "Sn": 9}, "structure": {"method": "A learned potential's quench, last relaxed in r²SCAN+rVV10 by our DFT code.", "cubic_cell_side_angstrom": 10.845, "positions_angstrom": {"Al": [[7.47, 3.31, 10.06], [9.24, 7.46, 3.37], [1.05, 1.68, 3.7], [7.32, 1.84, 4.77]], "Ga": [[6.4, 6.83, 5.07], [10.17, 7.51, 6.23], [1.36, 5.41, 7.76], [0.23, 3.37, 10.17], [8.68, 5.96, 0.67], [1.96, 1.17, 10.17], [6.34, 0.88, 0.4]], "In": [[0.73, 8.06, 1.19], [9.61, 10.8, 2.42], [6.77, 9.93, 3.18], [9.65, 0.25, 5.8], [0.75, 8.97, 8.41], [8.46, 4.57, 4.87], [5.86, 8.19, 0.14], [3.38, 10.24, 1.84], [5.43, 3.98, 6.79], [8.11, 5.75, 8.02], [3.74, 7.18, 7.13], [3.6, 7.44, 3.2], [8.76, 8.83, 10.39], [4.59, 9.83, 5.27], [5.79, 5.11, 1.88], [6.18, 1.08, 7.93], [1.43, 9.29, 4.82], [2.78, 1.62, 6.67], [4.21, 3.51, 9.99]], "O": [[5.33, 6.36, 3.6], [1.5, 8.01, 10.11], [0.69, 3.84, 8.44], [4.73, 9.36, 3.19], [2.84, 10.8, 5.47], [5.18, 0.34, 9.73], [1.38, 4.58, 6.09], [2.11, 5.98, 3.6], [7.84, 4.29, 0.87], [10.8, 9.36, 6.43], [7.0, 6.74, 1.12], [5.18, 10.12, 7.31], [7.38, 3.19, 3.52], [5.74, 0.86, 4.29], [9.96, 6.72, 1.88], [2.67, 10.43, 10.76], [2.69, 8.91, 7.7], [2.3, 2.92, 10.55], [3.86, 2.77, 5.21], [5.94, 2.78, 0.03], [1.63, 3.44, 3.35], [10.63, 7.56, 4.47], [10.53, 1.84, 2.5], [4.49, 5.33, 0.13], [4.36, 2.65, 8.03], [1.68, 6.1, 0.97], [10.21, 9.56, 0.83], [8.52, 7.56, 7.01], [7.07, 8.69, 9.26], [4.93, 0.9, 1.67], [6.54, 8.84, 5.12], [4.4, 8.05, 9.45], [8.61, 8.99, 2.93], [1.92, 8.87, 2.71], [9.86, 9.96, 9.04], [9.21, 3.17, 9.56], [9.13, 2.53, 5.39], [6.89, 5.23, 6.05], [6.62, 2.32, 6.34], [8.15, 1.34, 1.32], [9.85, 4.47, 3.31], [2.6, 1.05, 2.96], [0.16, 1.46, 10.38], [6.77, 4.37, 8.79], [8.03, 6.51, 4.14], [4.39, 3.9, 2.88], [2.39, 0.61, 8.44], [10.51, 4.16, 0.87], [7.52, 1.37, 9.54], [2.93, 5.79, 8.66], [5.79, 7.3, 6.96], [8.24, 0.42, 4.17], [0.51, 7.0, 7.54], [1.06, 2.04, 5.51], [4.0, 5.36, 6.05], [7.91, 10.7, 7.1], [3.22, 8.08, 5.21], [9.03, 6.68, 9.88], [6.85, 9.88, 0.92], [10.35, 1.41, 7.47], [9.58, 4.97, 6.69], [0.19, 10.84, 4.1], [3.97, 7.9, 1.14]], "Sn": [[2.86, 4.46, 4.66], [8.96, 3.02, 2.12], [7.0, 8.92, 7.23], [9.45, 1.09, 9.17], [0.75, 4.98, 2.38], [3.8, 9.97, 8.99], [10.65, 3.23, 6.58], [3.09, 6.76, 10.48], [4.38, 1.97, 3.29]]}}, "density": {"method": "The volume that VASP's r²SCAN+rVV10 gave after the learned potential's quench.", "known_error": "It was 4% from the measured density (root mean square) in 45 oxide glasses and dense films.", "g_per_cm3": 6.32}, "thermal_conductivity": {"method": "Calculated by the harmonic theory of Allen and Feldman, in r²SCAN+rVV10 without spin, by our plane-wave PAW DFT code. That relaxed the cell's atoms again at its volume, to 0.003 eV/Å, and found its force constants by perturbation theory, at 500 eV and Γ. They were interpolated to 4×4×4 wavevectors, with the long-ranged forces of the Born charges. A mode's diffusivity sums its couplings to the others by the heat flux, and we gave that sum's delta function a Gaussian's standard deviation of 1.1 meV, which is four spacings of the lower half of the modes. The modes have Bose–Einstein statistics, and the structure is frozen at every temperature. Anharmonicity, the long free paths of sound waves, any electrons' heat and a film's interfaces are left out.", "known_error": "It usually reads low, and it failed its check on films. For about 55 bulk oxide glasses at room temperature, it gave a median 0.8 of the measured value, and 0.65 to 1.1 for eight in ten. About a quarter of those were measured as diffusivities, which we multiplied by our own heat capacities. For 19 oxide and nitride films the median was 0.8 too, but that range was 0.5 to 1.6, and it predicted the changes between one laboratory's films no better than assuming none. In–Zn and In–Ga–Zn oxides read 0.45 to 0.75, and no oxide of Hf or Zr could be checked. Other temperatures are nearly unchecked, and the cold values can be much lower still, as Si₃N₄'s was at 100 K.", "at_300_k_w_per_m_k": 0.811, "along_x_y_and_z_at_300_k_w_per_m_k": [0.817, 0.792, 0.823], "by_temperature_w_per_m_k": {"100 K": 0.436, "150 K": 0.583, "200 K": 0.687, "250 K": 0.76, "300 K": 0.811, "400 K": 0.874, "500 K": 0.908, "600 K": 0.928}}, "dielectric_response": {"method": "Perturbation theory in r²SCAN+rVV10 by our DFT code, on a shifted 2×2×2 mesh, with the ions' part from the harmonic modes at Γ. One soft mode can dominate that part in a cell.", "known_error": "These weren't themselves checked against measurements. In 356 oxide cells both constants were a median 2% above those of a method in VASP, whose static constant erred by about 25% against measured oxides. That one was 1.6 to 1.8 times too high for five of nine films with much La or Zr, and only 0.4 to 0.6 of the four highest measured constants, those of Nb₂O₅, SrTa₂O₆, LaLuO₃ and a bismuth borate.", "electronic_dielectric_constant": 4.19, "static_dielectric_constant": 15.1, "mean_born_charges_e": {"Al": 2.93, "Ga": 3.01, "In": 3.29, "O": -2.09, "Sn": 4.03}}, "run_times": ["r²SCAN+rVV10 relaxation, perturbation theory with a field and Allen–Feldman sums in our DFT code (102 atoms): 680 s on 16 vCPUs (AMD EPYC)."]}